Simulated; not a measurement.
{"formula": "SiC", "space_group": "P3m1", "property": "point defect", "of": {"defect": "C on Si's site", "site": ["Si", "1b", "1/3", "2/3", 0.6005]}, "method": {"name": "HSE06 supercell at one k-point, with the atoms held where r²SCAN left them after a search in PBEsol, and corrected for its size", "program": "VASP 6.6.1, with our DFT code for the band gap and the permittivities, and pydefect 0.10.1 for the correction", "known_error": "This sort of defect wasn't checked systematically, but donors' levels deeper than 0.1 eV were 0.3 eV from measured ones on average, and anion vacancies' 0.5 eV."}, "notes": ["An electron that might trap itself beside it wasn't sought. Only the nearest neighbours are listed, so longer bonds may be left out.", "The remaining notes are on the crystal's structure and ground state.", "The gap in r²SCAN is typically 20 to 30% too narrow, by our tests."], "caution": "Some of these results are doubtful; see the notes after them.", "structure": {"cell": {"a": 3.078, "c": 12.593}, "sites": [["Si", "1a", 0, 0, 0], ["Si", "1a", 0, 0, 0.4005], ["Si", "1b", "1/3", "2/3", 0.2001], ["Si", "1b", "1/3", "2/3", 0.6005], ["Si", "1c", "2/3", "1/3", 0.8003], ["C", "1a", 0, 0, 0.15], ["C", "1a", 0, 0, 0.5509], ["C", "1b", "1/3", "2/3", 0.3505], ["C", "1b", "1/3", "2/3", 0.7505], ["C", "1c", "2/3", "1/3", 0.9503]], "relaxed_in": "r²SCAN", "starting_structure": "a calculated one from the Materials Project"}, "values": {"host_band_gap_eV": 2.63, "stable_charges": [0], "transition_levels": []}, "ground_state": {"method": "r²SCAN", "program": "our DFT code", "energy_above_hull_meV_per_atom": 0, "magnetic_order": "none"}, "notes_on_the_results": {"notes": ["Charges from +2 to −2 were calculated, in a supercell of 120 atoms whose images lie 10.7 Å apart. There, at one mean-value k-point, away from Γ, VASP relaxed 17 defect structures with PBEsol, and then, with r²SCAN, the best at each charge that the defect held. A relaxation stops, often at its first step in the second functional, once it is predicted to gain under 4 meV more in the first or 8 meV in the second, and that gain is counted. One that runs out of steps may have up to 50 meV left. The size correction (after Kumagai and Oba) uses a static permittivity of 9.8 to 10.2 by axis. Of three sites it is on the one that is lowest at a charge of 0, by 0.03 and 0.06 eV in PBEsol. Its other charges were started only there, and on another site its levels may differ. Of the five sites that Si has, only three were calculated.", "VASP then ran HSE06 on two of the defect's structures and on the perfect cell, with the atoms held. Those are the states that were stable in r²SCAN or might become so, and the hybrid hasn't tested any other charge. The valence-band top is the perfect cell's highest level, moved by r²SCAN's step from its k-point to the true top, and the gap of 2.6 eV is HSE06's by our DFT code.", "The defect is neutral at every Fermi level, with no level found in the gap. No positive state was found to be stable in the gap (though the crossing (+1/0) lies only 0.14 eV inside the valence band). No negative state was found to be stable in the gap.", "Counting from the valence-band top, the study from r²SCAN's energies, in the same gap, has no level in the gap.", "At a charge of 0, it has 4 C at 1.67 Å, where Si had 4 C at 1.89 Å.", "HSE06 often makes so wide a gap too narrow, by a few tenths of an eV or, in the widest, by over 2 eV, so levels may lie further from one edge or both than is given, and one just inside the true gap may be missed.", "Another form of this crystal is 1 meV per atom lower, so this one may be unstable to a distortion that this supercell can't hold.", "The remaining notes are on the crystal's structure and ground state.", "Another structure of this formula is level with the crystal within the error of its estimate. The estimate rests on a stored DFT result in VASP's r²SCAN, shifted by a fit to the scale of our DFT code's r²SCAN. Only the shift depends on a structure that a learned potential relaxed."]}, "run_times": {"this_property": ["Our DFT code, r²SCAN single point (10 atoms, 144 k-points): 7 s on 4 vCPUs (AMD EPYC).", "Our DFT code, HSE06 single point with band energies (10 atoms, 144 k-points, bands at 1 k-point): 27 s on 16 vCPUs (AMD EPYC).", "Our DFT code, r²SCAN single point with band energies (10 atoms, 225 k-points, bands at 4 k-points): 5 s on 4 vCPUs (AMD EPYC).", "Our DFT code, r²SCAN DFPT Γ-point phonons, permittivity and Born charges with their ground state (10 atoms, 144 k-points, further k-points of its own for the field's response): 15 s on 16 vCPUs (AMD EPYC).", "pydefect, finite-size charge corrections, 16 runs: 2 to 3 s each on 4 vCPUs (AMD EPYC), summing to 43 s.", "Its runs, timed or not, include those on the perfect crystal, and the semilocal search for the defect's structures."]}}